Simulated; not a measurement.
{"material": "amorphous Mg₀.₆Y₀.₄O₁.₂ on 4H-SiC", "family": "amorphous insulators on GaN and silicon carbide", "design": {"channel": "4H-SiC", "host": "Mg", "guest": "Y", "share": 0.4, "nitrogen": 0}, "what": "one periodic stack of amorphous Mg₀.₆Y₀.₄O₁.₂ and 4H-SiC(0001), with two interfaces", "formula": "Mg30Y20C120H24O72Si120", "method": "Quenched from the melt with the learned potential PET-MAD, and partly relaxed in r²SCAN with the channel's inner planes held. The barriers use this stack's line-up, HSE06 edges for the channel, and dielectric-dependent PBE0 edges for the vibrating glass. The channel is two mirrored halves, whose backs are capped with hydrogen and face each other across a gap.", "check_against_measurements": {"summary": "Barriers for holes were compared with 18 photoemission values from three groups, mostly of simple oxides on GaN. A change of insulator within one group's values was 0.63 eV off, against 1.03 eV for predicting no change, but among the metal oxides alone it was hardly better than predicting no change. Barriers for electrons failed the same check (1.6 eV off, no better than no change), and oxynitrides, the interface's own dipole and the other properties are unchecked.", "properties": {"barrier for holes": {"bar": "missed, with an error in a change of 0.63 eV, where 0.5 was allowed and predicting no change gives 1.03", "least_change_taken_as_resolved": "0.65 eV"}}, "failed": {"barrier for electrons": "an error in a change of 1.63 eV, against a bar of 0.50 and 1.60 for predicting no change"}}, "known_limit": "Against 12 measured cases on GaN and SiC, ten of this method's conduction edges were within about 0.8 eV, as often high as low. MgO's was about 3 eV too low, and that of an oxide of Al and Ti 1.5 eV too high. So a change in the barrier for electrons between insulators was no better than predicting none.", "caveats": ["By our own rule, a cell is partly crystallised if its cations' strongest Bragg peak is over half a perfect crystal's. Glassy ones have 0.15 to 0.4 of it, and some lie between.", "The hybrid's gaps of these glasses can miss those of real films by about 2 eV either way. Silica's is 9.9 eV against a measured 8.9 (Afanas'ev and Stesmans, 2000), and MgO's barriers on GaN are 2.3 eV for holes and 0.1 for electrons, against a measured 1.2 and 2.8 (Supardan and colleagues, 2019)."], "why_null": "On GaN, this method put the conduction edge about 3 eV too low for MgO, and 1.5 eV too high for an oxide of Al and Ti, so it gives no barrier for electrons for insulators like those.", "quench_ps": 13.8, "partly_crystallised": false, "strongest_bragg_peak_of_the_cations": 0.348, "barriers_ev": {"electrons": null, "holes": 2.944}, "r2scan_gap_at_one_k_point_ev": 1.716, "largest_force_left_ev_angstrom": 0.083, "structure_from_learned_potential": {"lattice_angstrom": [[9.228, 5.328, 0.0], [-9.228, 5.328, 0.0], [0.0, 0.0, 46.657]], "sites_fractional": [["Si", 0.0031, 0.5059, 0.5879], ["Si", 0.1714, 0.8414, 0.587], ["Si", 0.004, 0.0084, 0.5879], ["Si", 0.1707, 0.3403, 0.5878], ["Si", 0.3383, 0.6725, 0.5884], ["Si", 0.3367, 0.1726, 0.5873], ["Si", 0.5029, 0.5066, 0.5878], ["Si", 0.6705, 0.8367, 0.5882], ["Si", 0.5059, 0.0053, 0.587], ["Si", 0.668, 0.3401, 0.587], ["Si", 0.8365, 0.6731, 0.5877], ["Si", 0.838, 0.1746, 0.5878], ["C", 0.1703, 0.6725, 0.5747], ["C", 0.3381, 0.0057, 0.5739], ["C", 0.1695, 0.1721, 0.5741], ["C", 0.3363, 0.5058, 0.5741], ["C", 0.5045, 0.8372, 0.5742], ["C", 0.5016, 0.3388, 0.5738], ["C", 0.67, 0.6716, 0.5741], ["C", 0.8357, 0.0054, 0.5748], ["C", 0.6711, 0.1733, 0.5742], ["C", 0.8367, 0.5059, 0.5743], ["C", 0.0034, 0.8403, 0.5743], ["C", 0.003, 0.3393, 0.5741], ["Si", 0.1672, 0.6674, 0.5338], ["Si", 0.334, 0.0009, 0.5334], ["Si", 0.167, 0.1675, 0.5336], ["Si", 0.3338, 0.501, 0.5337], ["Si", 0.5007, 0.8334, 0.5336], ["Si", 0.5, 0.3342, 0.5334], ["Si", 0.667, 0.6674, 0.5336], ["Si", 0.8336, 0.0008, 0.5338], ["Si", 0.6676, 0.1678, 0.5335], ["Si", 0.8339, 0.501, 0.5336], ["Si", 0.0004, 0.8346, 0.5336], ["Si", 0.0003, 0.3343, 0.5336], ["C", 0.1667, 0.5, 0.52], ["C", 0.3333, 0.8333, 0.52], ["C", 0.1667, 1.0, 0.52], ["C", 0.3333, 0.3333, 0.52], ["C", 0.5, 0.6667, 0.52], ["C", 0.5, 0.1667, 0.52], ["C", 0.6667, 0.5, 0.52], ["C", 0.8333, 0.8333, 0.52], ["C", 0.6667, 1.0, 0.52], ["C", 0.8333, 0.3333, 0.52], ["C", 0.0, 0.6667, 0.52], ["C", 0.0, 0.1667, 0.52], ["Si", 0.1667, 0.5, 0.4794], ["Si", 0.3333, 0.8333, 0.4794], ["Si", 0.1667, 1.0, 0.4794], ["Si", 0.3333, 0.3333, 0.4794], ["Si", 0.5, 0.6667, 0.4794], ["Si", 0.5, 0.1667, 0.4794], ["Si", 0.6667, 0.5, 0.4794], ["Si", 0.8333, 0.8333, 0.4794], ["Si", 0.6667, 1.0, 0.4794], ["Si", 0.8333, 0.3333, 0.4794], ["Si", 0.0, 0.6667, 0.4794], ["Si", 0.0, 0.1667, 0.4794], ["C", 0.1667, 0.6667, 0.4659], ["C", 0.3333, 0.0, 0.4659], ["C", 0.1667, 0.1667, 0.4659], ["C", 0.3333, 0.5, 0.4659], ["C", 0.5, 0.8333, 0.4659], ["C", 0.5, 0.3333, 0.4659], ["C", 0.6667, 0.6667, 0.4659], ["C", 0.8333, 0.0, 0.4659], ["C", 0.6667, 0.1667, 0.4659], ["C", 0.8333, 0.5, 0.4659], ["C", 0.0, 0.8333, 0.4659], ["C", 0.0, 0.3333, 0.4659], ["Si", 0.1667, 0.6667, 0.4254], ["Si", 0.3333, 0.0, 0.4254], ["Si", 0.1667, 0.1667, 0.4254], ["Si", 0.3333, 0.5, 0.4254], ["Si", 0.5, 0.8333, 0.4254], ["Si", 0.5, 0.3333, 0.4254], ["Si", 0.6667, 0.6667, 0.4254], ["Si", 0.8333, 0.0, 0.4254], ["Si", 0.6667, 0.1667, 0.4254], ["Si", 0.8333, 0.5, 0.4254], ["Si", 0.0, 0.8333, 0.4254], ["Si", 0.0, 0.3333, 0.4254], ["C", 1.0, 0.5, 0.4121], ["C", 0.1667, 0.8333, 0.4121], ["C", 0.0, 0.0, 0.4121], ["C", 0.1667, 0.3333, 0.4121], ["C", 0.3333, 0.6667, 0.4121], ["C", 0.3333, 0.1667, 0.4121], ["C", 0.5, 0.5, 0.4121], ["C", 0.6667, 0.8333, 0.4121], ["C", 0.5, 1.0, 0.4121], ["C", 0.6667, 0.3333, 0.4121], ["C", 0.8333, 0.6667, 0.4121], ["C", 0.8333, 0.1667, 0.4121], ["Si", 1.0, 0.5, 0.3715], ["Si", 0.1667, 0.8333, 0.3715], ["Si", 0.0, 0.0, 0.3715], ["Si", 0.1667, 0.3333, 0.3715], ["Si", 0.3333, 0.6667, 0.3715], ["Si", 0.3333, 0.1667, 0.3715], ["Si", 0.5, 0.5, 0.3715], ["Si", 0.6667, 0.8333, 0.3715], ["Si", 0.5, 1.0, 0.3715], ["Si", 0.6667, 0.3333, 0.3715], ["Si", 0.8333, 0.6667, 0.3715], ["Si", 0.8333, 0.1667, 0.3715], ["C", 0.1667, 0.6667, 0.358], ["C", 0.3333, 0.0, 0.358], ["C", 0.1667, 0.1667, 0.358], ["C", 0.3333, 0.5, 0.358], ["C", 0.5, 0.8333, 0.358], ["C", 0.5, 0.3333, 0.358], ["C", 0.6667, 0.6667, 0.358], ["C", 0.8333, 0.0, 0.358], ["C", 0.6667, 0.1667, 0.358], ["C", 0.8333, 0.5, 0.358], ["C", 0.0, 0.8333, 0.358], ["C", 0.0, 0.3333, 0.358], ["H", 0.1667, 0.6667, 0.335], ["H", 0.3333, 0.0, 0.335], ["H", 0.1667, 0.1667, 0.335], ["H", 0.3333, 0.5, 0.335], ["H", 0.5, 0.8333, 0.335], ["H", 0.5, 0.3333, 0.335], ["H", 0.6667, 0.6667, 0.335], ["H", 0.8333, 0.0, 0.335], ["H", 0.6667, 0.1667, 0.335], ["H", 0.8333, 0.5, 0.335], ["H", 0.0, 0.8333, 0.335], ["H", 0.0, 0.3333, 0.335], ["Si", 0.9969, 0.4969, 0.0004], ["Si", 0.1668, 0.8341, 0.9992], ["Si", 0.0014, 0.0014, 0.9999], ["Si", 0.1676, 0.3373, 0.9989], ["Si", 0.3369, 0.6679, 0.9999], ["Si", 0.3315, 0.1687, 0.9991], ["Si", 0.5006, 0.5009, 0.0005], ["Si", 0.6686, 0.8375, 0.999], ["Si", 0.501, 0.0015, 0.9992], ["Si", 0.6631, 0.3313, 0.9998], ["Si", 0.8337, 0.6687, 0.0002], ["Si", 0.8362, 0.1702, 0.0001], ["C", 0.1671, 0.6667, 0.0122], ["C", 0.333, 0.0008, 0.0124], ["C", 0.1663, 0.1691, 0.0131], ["C", 0.3343, 0.5016, 0.0134], ["C", 0.5011, 0.8351, 0.0131], ["C", 0.4989, 0.3333, 0.0133], ["C", 0.6677, 0.6699, 0.0132], ["C", 0.8346, 0.0016, 0.0129], ["C", 0.6669, 0.1674, 0.0134], ["C", 0.8311, 0.4997, 0.0131], ["C", 0.0015, 0.8344, 0.0133], ["C", 0.0012, 0.3347, 0.0138], ["Si", 0.1669, 0.6667, 0.0536], ["Si", 0.3332, 0.0001, 0.0535], ["Si", 0.1666, 0.1672, 0.0536], ["Si", 0.3333, 0.5001, 0.0539], ["Si", 0.5003, 0.8337, 0.0537], ["Si", 0.4997, 0.3331, 0.0539], ["Si", 0.6669, 0.6676, 0.0538], ["Si", 0.8335, 0.0002, 0.0537], ["Si", 0.6666, 0.1668, 0.0538], ["Si", 0.8326, 0.4996, 0.0539], ["Si", 0.0005, 0.8337, 0.0539], ["Si", 0.0003, 0.3334, 0.054], ["C", 0.1667, 0.5, 0.0673], ["C", 0.3333, 0.8333, 0.0673], ["C", 0.1667, 1.0, 0.0673], ["C", 0.3333, 0.3333, 0.0673], ["C", 0.5, 0.6667, 0.0673], ["C", 0.5, 0.1667, 0.0673], ["C", 0.6667, 0.5, 0.0673], ["C", 0.8333, 0.8333, 0.0673], ["C", 0.6667, 1.0, 0.0673], ["C", 0.8333, 0.3333, 0.0673], ["C", 0.0, 0.6667, 0.0673], ["C", 0.0, 0.1667, 0.0673], ["Si", 0.1667, 0.5, 0.1079], ["Si", 0.3333, 0.8333, 0.1079], ["Si", 0.1667, 1.0, 0.1079], ["Si", 0.3333, 0.3333, 0.1079], ["Si", 0.5, 0.6667, 0.1079], ["Si", 0.5, 0.1667, 0.1079], ["Si", 0.6667, 0.5, 0.1079], ["Si", 0.8333, 0.8333, 0.1079], ["Si", 0.6667, 1.0, 0.1079], ["Si", 0.8333, 0.3333, 0.1079], ["Si", 0.0, 0.6667, 0.1079], ["Si", 0.0, 0.1667, 0.1079], ["C", 0.1667, 0.6667, 0.1214], ["C", 0.3333, 0.0, 0.1214], ["C", 0.1667, 0.1667, 0.1214], ["C", 0.3333, 0.5, 0.1214], ["C", 0.5, 0.8333, 0.1214], ["C", 0.5, 0.3333, 0.1214], ["C", 0.6667, 0.6667, 0.1214], ["C", 0.8333, 0.0, 0.1214], ["C", 0.6667, 0.1667, 0.1214], ["C", 0.8333, 0.5, 0.1214], ["C", 0.0, 0.8333, 0.1214], ["C", 0.0, 0.3333, 0.1214], ["Si", 0.1667, 0.6667, 0.1619], ["Si", 0.3333, 0.0, 0.1619], ["Si", 0.1667, 0.1667, 0.1619], ["Si", 0.3333, 0.5, 0.1619], ["Si", 0.5, 0.8333, 0.1619], ["Si", 0.5, 0.3333, 0.1619], ["Si", 0.6667, 0.6667, 0.1619], ["Si", 0.8333, 0.0, 0.1619], ["Si", 0.6667, 0.1667, 0.1619], ["Si", 0.8333, 0.5, 0.1619], ["Si", 0.0, 0.8333, 0.1619], ["Si", 0.0, 0.3333, 0.1619], ["C", 1.0, 0.5, 0.1753], ["C", 0.1667, 0.8333, 0.1753], ["C", 0.0, 0.0, 0.1753], ["C", 0.1667, 0.3333, 0.1753], ["C", 0.3333, 0.6667, 0.1753], ["C", 0.3333, 0.1667, 0.1753], ["C", 0.5, 0.5, 0.1753], ["C", 0.6667, 0.8333, 0.1753], ["C", 0.5, 1.0, 0.1753], ["C", 0.6667, 0.3333, 0.1753], ["C", 0.8333, 0.6667, 0.1753], ["C", 0.8333, 0.1667, 0.1753], ["Si", 1.0, 0.5, 0.2159], ["Si", 0.1667, 0.8333, 0.2159], ["Si", 0.0, 0.0, 0.2159], ["Si", 0.1667, 0.3333, 0.2159], ["Si", 0.3333, 0.6667, 0.2159], ["Si", 0.3333, 0.1667, 0.2159], ["Si", 0.5, 0.5, 0.2159], ["Si", 0.6667, 0.8333, 0.2159], ["Si", 0.5, 1.0, 0.2159], ["Si", 0.6667, 0.3333, 0.2159], ["Si", 0.8333, 0.6667, 0.2159], ["Si", 0.8333, 0.1667, 0.2159], ["C", 0.1667, 0.6667, 0.2294], ["C", 0.3333, 0.0, 0.2294], ["C", 0.1667, 0.1667, 0.2294], ["C", 0.3333, 0.5, 0.2294], ["C", 0.5, 0.8333, 0.2294], ["C", 0.5, 0.3333, 0.2294], ["C", 0.6667, 0.6667, 0.2294], ["C", 0.8333, 0.0, 0.2294], ["C", 0.6667, 0.1667, 0.2294], ["C", 0.8333, 0.5, 0.2294], ["C", 0.0, 0.8333, 0.2294], ["C", 0.0, 0.3333, 0.2294], ["H", 0.1667, 0.6667, 0.2523], ["H", 0.3333, 0.0, 0.2523], ["H", 0.1667, 0.1667, 0.2523], ["H", 0.3333, 0.5, 0.2523], ["H", 0.5, 0.8333, 0.2523], ["H", 0.5, 0.3333, 0.2523], ["H", 0.6667, 0.6667, 0.2523], ["H", 0.8333, 0.0, 0.2523], ["H", 0.6667, 0.1667, 0.2523], ["H", 0.8333, 0.5, 0.2523], ["H", 0.0, 0.8333, 0.2523], ["H", 0.0, 0.3333, 0.2523], ["O", 0.9039, 0.9384, 0.7914], ["O", 0.0036, 0.5096, 0.6234], ["Mg", 0.7622, 0.8591, 0.7062], ["O", 0.3313, 0.4989, 0.855], ["O", 0.8461, 0.6859, 0.6228], ["Y", 0.9929, 0.1736, 0.7811], ["Mg", 0.0231, 0.5453, 0.8042], ["O", 0.9901, 0.4874, 0.9651], ["O", 0.5975, 0.1745, 0.7393], ["O", 0.3175, 0.0212, 0.6805], ["Mg", 0.6812, 0.0201, 0.9443], ["O", 0.3495, 0.5254, 0.6762], ["O", 0.2276, 0.595, 0.7934], ["O", 0.8754, 0.3511, 0.8666], ["Mg", 0.6921, 0.5361, 0.6973], ["Y", 0.9382, 0.5798, 0.8756], ["Mg", 0.3217, 0.6657, 0.8691], ["Mg", 0.4214, 0.1365, 0.7597], ["O", 0.6628, 0.8439, 0.9634], ["O", 0.3379, 0.175, 0.6225], ["O", 0.1663, 0.3439, 0.6226], ["O", 0.0093, 0.3374, 0.8119], ["O", 0.083, 0.693, 0.8378], ["O", 0.1578, 0.8235, 0.9632], ["O", 0.3544, 0.4991, 0.7337], ["O", 0.5286, 0.3309, 0.9049], ["Mg", 0.8233, 0.3282, 0.9432], ["O", 0.3324, 0.1956, 0.7315], ["Y", 0.0229, 0.8599, 0.8171], ["O", 0.9541, 0.0874, 0.9055], ["Y", 0.961, 0.6671, 0.7419], ["O", 0.7178, 0.5289, 0.7414], ["Y", 0.6816, 0.0078, 0.6537], ["O", 0.5204, 0.362, 0.6835], ["Mg", 0.1964, 0.5064, 0.6478], ["O", 0.0071, 0.0182, 0.6237], ["Y", 0.3723, 0.6785, 0.7084], ["O", 0.6582, 0.3283, 0.9642], ["O", 0.6504, 0.1649, 0.6759], ["Y", 0.3496, 0.8695, 0.6531], ["O", 0.751, 0.0438, 0.8553], ["Mg", 0.0255, 0.1918, 0.6472], ["O", 0.5723, 0.1731, 0.8493], ["Y", 0.4479, 0.1219, 0.931], ["Mg", 0.5094, 0.6692, 0.9457], ["Mg", 0.6144, 0.0157, 0.7593], ["O", 0.5204, 0.3036, 0.7896], ["Y", 0.1437, 0.0165, 0.7072], ["O", 0.1539, 0.1913, 0.683], ["O", 0.5058, 0.5095, 0.6227], ["Y", 0.14, 0.1708, 0.9358], ["O", 0.2411, 0.0746, 0.9091], ["O", 0.6972, 0.7033, 0.6779], ["Y", 0.7824, 0.2404, 0.8256], ["Y", 0.4563, 0.4502, 0.7678], ["O", 0.9231, 0.8479, 0.7315], ["O", 0.6971, 0.1592, 0.9123], ["O", 0.3436, 0.6684, 0.9639], ["Mg", 0.5057, 0.1802, 0.6997], ["O", 0.6773, 0.834, 0.6239], ["O", 0.1694, 0.6584, 0.8938], ["O", 0.6631, 0.3458, 0.622], ["Y", 0.2145, 0.9096, 0.8808], ["Mg", 0.5547, 0.9986, 0.8691], ["Y", 0.7082, 0.8796, 0.8235], ["Mg", 0.6888, 0.5024, 0.813], ["Mg", 0.3406, 0.3605, 0.699], ["O", 0.8761, 0.528, 0.688], ["O", 0.0562, 0.7393, 0.7827], ["O", 0.1365, 0.6044, 0.7328], ["O", 0.8587, 0.837, 0.8478], ["O", 0.2468, 0.9903, 0.8331], ["O", 0.8442, 0.1812, 0.6237], ["Y", 0.299, 0.8094, 0.8094], ["Mg", 0.1812, 0.0307, 0.6454], ["O", 0.837, 0.6741, 0.9649], ["O", 0.5079, 0.0056, 0.9641], ["O", 0.8596, 0.0258, 0.6797], ["O", 0.5775, 0.6332, 0.9092], ["O", 0.9841, 0.7938, 0.9019], ["Y", 0.8102, 0.3434, 0.6537], ["Mg", 0.2204, 0.4398, 0.8192], ["O", 0.6992, 0.496, 0.8549], ["O", 0.0051, 0.9951, 0.9645], ["O", 0.8333, 0.4714, 0.9148], ["O", 0.4089, 0.9401, 0.899], ["Mg", 0.6784, 0.3071, 0.8835], ["O", 0.0255, 0.8775, 0.6704], ["Mg", 0.0438, 0.504, 0.6984], ["O", 0.4346, 0.0001, 0.785], ["Mg", 0.8462, 0.8427, 0.6482], ["O", 0.3422, 0.6755, 0.6236], ["O", 0.0081, 0.3468, 0.6731], ["O", 0.5146, 0.0028, 0.6218], ["Mg", 0.7615, 0.7947, 0.763], ["O", 0.8363, 0.1762, 0.9652], ["O", 0.186, 0.6662, 0.6742], ["Mg", 0.8941, 0.9048, 0.8866], ["Mg", 0.9953, 0.8309, 0.9442], ["Y", 0.6724, 0.5101, 0.9361], ["O", 0.7464, 0.0711, 0.7928], ["Y", 0.1627, 0.6484, 0.9402], ["Mg", 0.4385, 0.1393, 0.8187], ["O", 0.5065, 0.8284, 0.6757], ["O", 0.3268, 0.1695, 0.9642], ["O", 0.2413, 0.3369, 0.7865], ["O", 0.6356, 0.6431, 0.7939], ["Mg", 0.4956, 0.3428, 0.6416], ["Mg", 0.987, 0.2048, 0.7022], ["Mg", 0.6966, 0.3545, 0.7614], ["Y", 0.507, 0.4802, 0.8755], ["Mg", 0.1798, 0.471, 0.7567], ["O", 0.1688, 0.3422, 0.9642], ["Mg", 0.5209, 0.6564, 0.651], ["Mg", 0.8608, 0.1792, 0.8868], ["O", 0.5084, 0.5091, 0.9656], ["Y", 0.0029, 0.6848, 0.6525], ["O", 0.0144, 0.2774, 0.7409], ["O", 0.1768, 0.8541, 0.6227], ["O", 0.8162, 0.4359, 0.7959], ["O", 0.455, 0.8227, 0.8426], ["O", 0.6404, 0.8563, 0.7397]]}, "structure_after_r2scan": {"lattice_angstrom": [[9.228, 5.328, 0.0], [-9.228, 5.328, 0.0], [0.0, 0.0, 46.657]], "sites_fractional": [["Si", 0.0005, 0.5004, 0.5876], ["Si", 0.1686, 0.8362, 0.587], ["Si", 0.0012, 0.0033, 0.5878], ["Si", 0.1686, 0.3356, 0.5876], ["Si", 0.3359, 0.6677, 0.5882], ["Si", 0.3336, 0.1674, 0.5875], ["Si", 0.5003, 0.5016, 0.5878], ["Si", 0.6677, 0.8316, 0.5881], ["Si", 0.5028, 0.0004, 0.5875], ["Si", 0.6654, 0.3357, 0.587], ["Si", 0.8338, 0.6688, 0.5874], ["Si", 0.835, 0.1686, 0.5877], ["C", 0.1679, 0.668, 0.5747], ["C", 0.3357, 0.0014, 0.5742], ["C", 0.1673, 0.168, 0.5742], ["C", 0.3342, 0.5017, 0.5741], ["C", 0.5022, 0.8335, 0.5744], ["C", 0.4991, 0.3342, 0.5739], ["C", 0.6674, 0.6672, 0.574], ["C", 0.8333, 0.0006, 0.5748], ["C", 0.6684, 0.1688, 0.5745], ["C", 0.8343, 0.5017, 0.5743], ["C", 0.0015, 0.8363, 0.5743], ["C", 0.0006, 0.3343, 0.5741], ["Si", 0.1669, 0.6667, 0.5338], ["Si", 0.3338, 0.0002, 0.5335], ["Si", 0.1667, 0.1668, 0.5336], ["Si", 0.3335, 0.5003, 0.5337], ["Si", 0.5004, 0.8329, 0.5337], ["Si", 0.4995, 0.3334, 0.5335], ["Si", 0.6665, 0.6667, 0.5336], ["Si", 0.8331, 0.9999, 0.5338], ["Si", 0.667, 0.167, 0.5337], ["Si", 0.8335, 0.5003, 0.5336], ["Si", 0.0003, 0.834, 0.5336], ["Si", 0.9999, 0.3334, 0.5336], ["C", 0.1667, 0.5, 0.52], ["C", 0.3333, 0.8333, 0.52], ["C", 0.1667, 1.0, 0.52], ["C", 0.3333, 0.3333, 0.52], ["C", 0.5, 0.6667, 0.52], ["C", 0.5, 0.1667, 0.52], ["C", 0.6667, 0.5, 0.52], ["C", 0.8333, 0.8333, 0.52], ["C", 0.6667, 1.0, 0.52], ["C", 0.8333, 0.3333, 0.52], ["C", 0.0, 0.6667, 0.52], ["C", 0.0, 0.1667, 0.52], ["Si", 0.1667, 0.5, 0.4794], ["Si", 0.3333, 0.8333, 0.4794], ["Si", 0.1667, 1.0, 0.4794], ["Si", 0.3333, 0.3333, 0.4794], ["Si", 0.5, 0.6667, 0.4794], ["Si", 0.5, 0.1667, 0.4794], ["Si", 0.6667, 0.5, 0.4794], ["Si", 0.8333, 0.8333, 0.4794], ["Si", 0.6667, 1.0, 0.4794], ["Si", 0.8333, 0.3333, 0.4794], ["Si", 0.0, 0.6667, 0.4794], ["Si", 0.0, 0.1667, 0.4794], ["C", 0.1667, 0.6667, 0.4659], ["C", 0.3333, 0.0, 0.4659], ["C", 0.1667, 0.1667, 0.4659], ["C", 0.3333, 0.5, 0.4659], ["C", 0.5, 0.8333, 0.4659], ["C", 0.5, 0.3333, 0.4659], ["C", 0.6667, 0.6667, 0.4659], ["C", 0.8333, 0.0, 0.4659], ["C", 0.6667, 0.1667, 0.4659], ["C", 0.8333, 0.5, 0.4659], ["C", 0.0, 0.8333, 0.4659], ["C", 0.0, 0.3333, 0.4659], ["Si", 0.1667, 0.6667, 0.4254], ["Si", 0.3333, 0.0, 0.4254], ["Si", 0.1667, 0.1667, 0.4254], ["Si", 0.3333, 0.5, 0.4254], ["Si", 0.5, 0.8333, 0.4254], ["Si", 0.5, 0.3333, 0.4254], ["Si", 0.6667, 0.6667, 0.4254], ["Si", 0.8333, 0.0, 0.4254], ["Si", 0.6667, 0.1667, 0.4254], ["Si", 0.8333, 0.5, 0.4254], ["Si", 0.0, 0.8333, 0.4254], ["Si", 0.0, 0.3333, 0.4254], ["C", 1.0, 0.5, 0.4121], ["C", 0.1667, 0.8333, 0.4121], ["C", 0.0, 0.0, 0.4121], ["C", 0.1667, 0.3333, 0.4121], ["C", 0.3333, 0.6667, 0.4121], ["C", 0.3333, 0.1667, 0.4121], ["C", 0.5, 0.5, 0.4121], ["C", 0.6667, 0.8333, 0.4121], ["C", 0.5, 1.0, 0.4121], ["C", 0.6667, 0.3333, 0.4121], ["C", 0.8333, 0.6667, 0.4121], ["C", 0.8333, 0.1667, 0.4121], ["Si", 1.0, 0.5, 0.3715], ["Si", 0.1667, 0.8333, 0.3715], ["Si", 0.0, 0.0, 0.3715], ["Si", 0.1667, 0.3333, 0.3715], ["Si", 0.3333, 0.6667, 0.3715], ["Si", 0.3333, 0.1667, 0.3715], ["Si", 0.5, 0.5, 0.3715], ["Si", 0.6667, 0.8333, 0.3715], ["Si", 0.5, 1.0, 0.3715], ["Si", 0.6667, 0.3333, 0.3715], ["Si", 0.8333, 0.6667, 0.3715], ["Si", 0.8333, 0.1667, 0.3715], ["C", 0.1667, 0.6667, 0.358], ["C", 0.3333, 0.0, 0.358], ["C", 0.1667, 0.1667, 0.358], ["C", 0.3333, 0.5, 0.358], ["C", 0.5, 0.8333, 0.358], ["C", 0.5, 0.3333, 0.358], ["C", 0.6667, 0.6667, 0.358], ["C", 0.8333, 0.0, 0.358], ["C", 0.6667, 0.1667, 0.358], ["C", 0.8333, 0.5, 0.358], ["C", 0.0, 0.8333, 0.358], ["C", 0.0, 0.3333, 0.358], ["H", 0.1667, 0.6667, 0.335], ["H", 0.3333, 0.0, 0.335], ["H", 0.1667, 0.1667, 0.335], ["H", 0.3333, 0.5, 0.335], ["H", 0.5, 0.8333, 0.335], ["H", 0.5, 0.3333, 0.335], ["H", 0.6667, 0.6667, 0.335], ["H", 0.8333, 0.0, 0.335], ["H", 0.6667, 0.1667, 0.335], ["H", 0.8333, 0.5, 0.335], ["H", 0.0, 0.8333, 0.335], ["H", 0.0, 0.3333, 0.335], ["Si", 0.0006, 0.5005, 0.9998], ["Si", 0.1666, 0.8334, 0.9991], ["Si", 0.9984, 0.9967, 0.0005], ["Si", 0.1645, 0.3321, 0.9983], ["Si", 0.3365, 0.6654, 0.9995], ["Si", 0.3289, 0.1659, 0.9992], ["Si", 0.4984, 0.4971, 0.0004], ["Si", 0.6662, 0.8341, 0.9993], ["Si", 0.4981, 0.9987, 0.9996], ["Si", 0.6626, 0.3288, 0.0011], ["Si", 0.83, 0.6633, 0.9999], ["Si", 0.8336, 0.1663, 0.9997], ["C", 0.1688, 0.6673, 0.0122], ["C", 0.3317, 0.9995, 0.0127], ["C", 0.1637, 0.1656, 0.0132], ["C", 0.3318, 0.4979, 0.0129], ["C", 0.4995, 0.8327, 0.0132], ["C", 0.4972, 0.3309, 0.0135], ["C", 0.6655, 0.6667, 0.0131], ["C", 0.8328, 0.9994, 0.0129], ["C", 0.6657, 0.1638, 0.0136], ["C", 0.8321, 0.4981, 0.0133], ["C", 0.9989, 0.83, 0.0131], ["C", 0.9993, 0.3335, 0.0129], ["Si", 0.1674, 0.6669, 0.0535], ["Si", 0.3329, 0.9998, 0.0535], ["Si", 0.1662, 0.1667, 0.0536], ["Si", 0.3328, 0.4994, 0.0536], ["Si", 0.4998, 0.8331, 0.0537], ["Si", 0.4991, 0.3327, 0.0539], ["Si", 0.6665, 0.6669, 0.0537], ["Si", 0.8331, 0.9999, 0.0537], ["Si", 0.6665, 0.1659, 0.0539], ["Si", 0.8331, 0.4996, 0.0538], ["Si", 1.0, 0.8326, 0.0538], ["Si", 0.9998, 0.3331, 0.0536], ["C", 0.1667, 0.5, 0.0673], ["C", 0.3333, 0.8333, 0.0673], ["C", 0.1667, 1.0, 0.0673], ["C", 0.3333, 0.3333, 0.0673], ["C", 0.5, 0.6667, 0.0673], ["C", 0.5, 0.1667, 0.0673], ["C", 0.6667, 0.5, 0.0673], ["C", 0.8333, 0.8333, 0.0673], ["C", 0.6667, 1.0, 0.0673], ["C", 0.8333, 0.3333, 0.0673], ["C", 0.0, 0.6667, 0.0673], ["C", 0.0, 0.1667, 0.0673], ["Si", 0.1667, 0.5, 0.1079], ["Si", 0.3333, 0.8333, 0.1079], ["Si", 0.1667, 1.0, 0.1079], ["Si", 0.3333, 0.3333, 0.1079], ["Si", 0.5, 0.6667, 0.1079], ["Si", 0.5, 0.1667, 0.1079], ["Si", 0.6667, 0.5, 0.1079], ["Si", 0.8333, 0.8333, 0.1079], ["Si", 0.6667, 1.0, 0.1079], ["Si", 0.8333, 0.3333, 0.1079], ["Si", 0.0, 0.6667, 0.1079], ["Si", 0.0, 0.1667, 0.1079], ["C", 0.1667, 0.6667, 0.1214], ["C", 0.3333, 0.0, 0.1214], ["C", 0.1667, 0.1667, 0.1214], ["C", 0.3333, 0.5, 0.1214], ["C", 0.5, 0.8333, 0.1214], ["C", 0.5, 0.3333, 0.1214], ["C", 0.6667, 0.6667, 0.1214], ["C", 0.8333, 0.0, 0.1214], ["C", 0.6667, 0.1667, 0.1214], ["C", 0.8333, 0.5, 0.1214], ["C", 0.0, 0.8333, 0.1214], ["C", 0.0, 0.3333, 0.1214], ["Si", 0.1667, 0.6667, 0.1619], ["Si", 0.3333, 0.0, 0.1619], ["Si", 0.1667, 0.1667, 0.1619], ["Si", 0.3333, 0.5, 0.1619], ["Si", 0.5, 0.8333, 0.1619], ["Si", 0.5, 0.3333, 0.1619], ["Si", 0.6667, 0.6667, 0.1619], ["Si", 0.8333, 0.0, 0.1619], ["Si", 0.6667, 0.1667, 0.1619], ["Si", 0.8333, 0.5, 0.1619], ["Si", 0.0, 0.8333, 0.1619], ["Si", 0.0, 0.3333, 0.1619], ["C", 1.0, 0.5, 0.1753], ["C", 0.1667, 0.8333, 0.1753], ["C", 0.0, 0.0, 0.1753], ["C", 0.1667, 0.3333, 0.1753], ["C", 0.3333, 0.6667, 0.1753], ["C", 0.3333, 0.1667, 0.1753], ["C", 0.5, 0.5, 0.1753], ["C", 0.6667, 0.8333, 0.1753], ["C", 0.5, 1.0, 0.1753], ["C", 0.6667, 0.3333, 0.1753], ["C", 0.8333, 0.6667, 0.1753], ["C", 0.8333, 0.1667, 0.1753], ["Si", 1.0, 0.5, 0.2159], ["Si", 0.1667, 0.8333, 0.2159], ["Si", 0.0, 0.0, 0.2159], ["Si", 0.1667, 0.3333, 0.2159], ["Si", 0.3333, 0.6667, 0.2159], ["Si", 0.3333, 0.1667, 0.2159], ["Si", 0.5, 0.5, 0.2159], ["Si", 0.6667, 0.8333, 0.2159], ["Si", 0.5, 1.0, 0.2159], ["Si", 0.6667, 0.3333, 0.2159], ["Si", 0.8333, 0.6667, 0.2159], ["Si", 0.8333, 0.1667, 0.2159], ["C", 0.1667, 0.6667, 0.2294], ["C", 0.3333, 0.0, 0.2294], ["C", 0.1667, 0.1667, 0.2294], ["C", 0.3333, 0.5, 0.2294], ["C", 0.5, 0.8333, 0.2294], ["C", 0.5, 0.3333, 0.2294], ["C", 0.6667, 0.6667, 0.2294], ["C", 0.8333, 0.0, 0.2294], ["C", 0.6667, 0.1667, 0.2294], ["C", 0.8333, 0.5, 0.2294], ["C", 0.0, 0.8333, 0.2294], ["C", 0.0, 0.3333, 0.2294], ["H", 0.1667, 0.6667, 0.2523], ["H", 0.3333, 0.0, 0.2523], ["H", 0.1667, 0.1667, 0.2523], ["H", 0.3333, 0.5, 0.2523], ["H", 0.5, 0.8333, 0.2523], ["H", 0.5, 0.3333, 0.2523], ["H", 0.6667, 0.6667, 0.2523], ["H", 0.8333, 0.0, 0.2523], ["H", 0.6667, 0.1667, 0.2523], ["H", 0.8333, 0.5, 0.2523], ["H", 0.0, 0.8333, 0.2523], ["H", 0.0, 0.3333, 0.2523], ["O", 0.8421, 0.8561, 0.7919], ["O", 0.9994, 0.4996, 0.6233], ["Mg", 0.749, 0.8327, 0.7071], ["O", 0.2948, 0.4366, 0.8547], ["O", 0.8413, 0.6793, 0.6225], ["Y", 0.9432, 0.1034, 0.7815], ["Mg", 0.9726, 0.4697, 0.8054], ["O", 0.0034, 0.5046, 0.9643], ["O", 0.5705, 0.1308, 0.7394], ["O", 0.3073, 0.0007, 0.6824], ["Mg", 0.6694, 0.0067, 0.9438], ["O", 0.3443, 0.5113, 0.6761], ["O", 0.1786, 0.5224, 0.7941], ["O", 0.8216, 0.2814, 0.8657], ["Mg", 0.6802, 0.5139, 0.6966], ["Y", 0.9153, 0.5104, 0.8779], ["Mg", 0.2561, 0.5901, 0.8659], ["Mg", 0.3934, 0.0834, 0.7594], ["O", 0.6597, 0.8383, 0.9639], ["O", 0.3323, 0.1662, 0.6228], ["O", 0.1639, 0.337, 0.6224], ["O", 0.9545, 0.2636, 0.8128], ["O", 0.0415, 0.619, 0.8386], ["O", 0.1613, 0.8297, 0.963], ["O", 0.3151, 0.4539, 0.7342], ["O", 0.4918, 0.2995, 0.9062], ["Mg", 0.8366, 0.3374, 0.9475], ["O", 0.3095, 0.1677, 0.7351], ["Y", 0.9526, 0.775, 0.8189], ["O", 0.88, 0.0144, 0.9082], ["Y", 0.9465, 0.6437, 0.7408], ["O", 0.709, 0.5049, 0.7411], ["Y", 0.6737, 0.9935, 0.6543], ["O", 0.5055, 0.3392, 0.684], ["Mg", 0.1931, 0.4983, 0.6472], ["O", 0.0025, 0.0101, 0.6237], ["Y", 0.3685, 0.6555, 0.71], ["O", 0.6627, 0.3245, 0.966], ["O", 0.6494, 0.155, 0.6764], ["Y", 0.3422, 0.8544, 0.6535], ["O", 0.6842, 0.9758, 0.8541], ["Mg", 0.0231, 0.1837, 0.6463], ["O", 0.505, 0.1068, 0.8501], ["Y", 0.4031, 0.0826, 0.932], ["Mg", 0.5154, 0.6636, 0.9455], ["Mg", 0.5763, 0.9616, 0.7589], ["O", 0.4765, 0.239, 0.79], ["Y", 0.1272, 0.9972, 0.7073], ["O", 0.1425, 0.1733, 0.6826], ["O", 0.501, 0.5006, 0.6227], ["Y", 0.0891, 0.1489, 0.9347], ["O", 0.1937, 0.0497, 0.9105], ["O", 0.6869, 0.6824, 0.6779], ["Y", 0.7218, 0.1697, 0.8255], ["Y", 0.3826, 0.3623, 0.7683], ["O", 0.914, 0.8271, 0.7311], ["O", 0.6157, 0.0743, 0.9072], ["O", 0.3466, 0.6647, 0.9634], ["Mg", 0.4971, 0.1572, 0.6991], ["O", 0.6727, 0.826, 0.624], ["O", 0.1216, 0.5519, 0.8965], ["O", 0.659, 0.3394, 0.6222], ["Y", 0.1568, 0.8922, 0.8804], ["Mg", 0.4901, 0.9365, 0.8723], ["Y", 0.652, 0.8137, 0.8237], ["Mg", 0.6273, 0.4237, 0.813], ["Mg", 0.326, 0.3422, 0.6974], ["O", 0.8659, 0.5116, 0.687], ["O", 0.0124, 0.6737, 0.784], ["O", 0.1164, 0.5743, 0.7326], ["O", 0.7972, 0.7718, 0.8504], ["O", 0.1793, 0.9251, 0.831], ["O", 0.8384, 0.1694, 0.6239], ["Y", 0.2421, 0.7427, 0.8083], ["Mg", 0.174, 0.0188, 0.6451], ["O", 0.8272, 0.6594, 0.9645], ["O", 0.5002, 0.9994, 0.9644], ["O", 0.8457, 0.0008, 0.6808], ["O", 0.5985, 0.6343, 0.9078], ["O", 0.9536, 0.7436, 0.9033], ["Y", 0.8053, 0.3291, 0.6525], ["Mg", 0.1683, 0.3639, 0.8202], ["O", 0.6546, 0.4334, 0.8545], ["O", 0.9944, 0.9827, 0.9653], ["O", 0.7845, 0.4036, 0.9138], ["O", 0.3163, 0.8648, 0.9025], ["Mg", 0.6287, 0.2538, 0.8831], ["O", 0.018, 0.8637, 0.67], ["Mg", 0.0356, 0.4914, 0.6966], ["O", 0.3861, 0.9335, 0.7834], ["Mg", 0.8388, 0.8318, 0.6485], ["O", 0.3391, 0.6682, 0.6236], ["O", 0.0003, 0.3293, 0.6734], ["O", 0.5085, 0.9938, 0.6225], ["Mg", 0.6999, 0.7066, 0.7629], ["O", 0.8311, 0.1677, 0.964], ["O", 0.1769, 0.6512, 0.6737], ["Mg", 0.8003, 0.8083, 0.8922], ["Mg", 0.9871, 0.819, 0.9448], ["Y", 0.6598, 0.4833, 0.9366], ["O", 0.699, 0.0054, 0.7926], ["Y", 0.1838, 0.6665, 0.9369], ["Mg", 0.3765, 0.0728, 0.8184], ["O", 0.4977, 0.813, 0.6765], ["O", 0.3193, 0.1635, 0.9644], ["O", 0.1848, 0.2471, 0.7901], ["O", 0.5743, 0.5614, 0.7937], ["Mg", 0.49, 0.3337, 0.6415], ["Mg", 0.9701, 0.1822, 0.702], ["Mg", 0.6671, 0.3166, 0.7603], ["Y", 0.4873, 0.4517, 0.8762], ["Mg", 0.1357, 0.4262, 0.7549], ["O", 0.1574, 0.3271, 0.9635], ["Mg", 0.5143, 0.6459, 0.6506], ["Mg", 0.7938, 0.1042, 0.8857], ["O", 0.5054, 0.5015, 0.9653], ["Y", 0.9939, 0.6722, 0.6517], ["O", 0.9791, 0.2262, 0.7423], ["O", 0.1719, 0.8442, 0.6229], ["O", 0.7674, 0.3709, 0.7969], ["O", 0.3911, 0.7606, 0.8437], ["O", 0.5972, 0.795, 0.7386]]}, "definitions": "The barrier for holes is the channel's valence edge less the insulator's, and that for electrons is the insulator's conduction edge less the channel's. By our own rule, the glass's valence edge passes over one filled level for every 20 anions, which in oxides usually puts it 0.2 to 0.7 eV under the highest, and with nitrogen can put it further. Its conduction edge passes over up to as many empty levels that are spread over fewer than ten atoms.", "run_times": ["r²SCAN and HSE06 on the channel's crystal (8 atoms): 8 s on 16 vCPUs (Intel Xeon).", "melt, quench and vibrations of the glass with PET-MAD, 6 runs (110 atoms): 3,032 to 3,095 s each on 4 vCPUs (AMD EPYC).", "r²SCAN relaxation of the glass in the DFT code, 6 runs (110 atoms): 83 to 278 s each on 16 vCPUs (AMD EPYC, Intel Xeon).", "levels of the glass in the DFT code, once with HSE06 and twice with dielectric-dependent PBE0, 6 runs (110 atoms): 227 to 669 s each on 16 vCPUs (AMD EPYC, Intel Xeon).", "melt and quench of the insulator on the channel with PET-MAD, 10 runs (290 atoms): 727 to 2,215 s each on 16 vCPUs (AMD EPYC, Intel Xeon).", "r²SCAN relaxation of the stack in the DFT code, 10 runs (386 atoms): 258 to 1,148 s each on 16 vCPUs (AMD EPYC, Intel Xeon)."]}